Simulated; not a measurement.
{"formula": "La2GdMg3Ir2Pd", "space_group": "Amm2", "property": "relaxed structure and formation energy", "method": {"name": "r²SCAN", "program": "our DFT code", "known_error": "On alloys and other crystals with few anions or none in our tests, it missed measured formation enthalpies by 0.05 eV per atom and volumes by 1.5% on average. Its competing phases and elements may have used any of our builds. Put on one zero, their energies agreed within 0.13 meV per atom in nine of ten, but about one magnetic run in fifty ended in another state."}, "notes": ["A learned potential took the relaxation's first steps, and DFT finished it. No distortion of lower symmetry was looked for, except any that an order of spins or orbitals brings, so the crystal may be unstable against one.", "The values with spin–orbit coupling rest on a further run, with no atom moved and the spins started along c. All the others leave it out. In our tests on six compounds, our DFT code and VASP differed by 0.01 eV per atom on average in the coupling's effect on the formation energy.", "The hull is built from a list of measured and predicted phases of these elements, in the same method. Most of those were relaxed by a learned potential and then loosely by DFT, which in a few left the potential's cell as it was.", "In our tests the cohesive energies of 22 transition metals missed by 0.4 eV per atom on average, and a compound carries its elements' errors in proportion.", "The states at the Fermi level are averaged over about 0.1 eV.", "A label such as Mg1 counts that element's sites, in the structure's order.", "Our list of phases has no other structure of this formula, so none was compared.", "r²SCAN can choose the wrong magnetic order in a metal."], "caution": "Some of these results are doubtful; see the notes after them.", "structure": {"cell": {"a": 4.102, "b": 13.067, "c": 7.474}, "sites": [["La", "4d", 0, 0.2124, 0], ["Gd", "2a", 0, 0, 0.3696], ["Mg", "2b", 0.5, 0, 0.0336], ["Mg", "4e", 0.5, 0.1174, 0.6643], ["Ir", "4e", 0.5, 0.1626, 0.2872], ["Pd", "2a", 0, 0, 0.7823]], "relaxed_in": "r²SCAN", "before_relaxation": {"source": "a calculated one from the Open Quantum Materials Database", "space_group": "Amm2", "cell": {"a": 4.108, "b": 13.073, "c": 7.502}, "sites": [["La", "4d", 0, 0.2105, 0], ["Gd", "2a", 0, 0, 0.3729], ["Mg", "2b", 0.5, 0, 0.0364], ["Mg", "4e", 0.5, 0.1194, 0.6642], ["Ir", "4e", 0.5, 0.1634, 0.2879], ["Pd", "2a", 0, 0, 0.7823]]}}, "values": {"formation_energy_eV_per_atom": -0.664, "energy_above_hull_meV_per_atom": 3, "cohesive_energy_eV_per_atom": 4.59, "band_gap_eV": 0.0, "states_at_fermi_level_per_eV_per_atom": 0.59, "unenhanced_sommerfeld_coefficient_mJ_per_K2_per_mol_of_atoms": 1.39, "density_g_per_cm3": 8.28, "volume_Å3_per_atom": 22.25, "magnetic_order": "ferromagnetic", "kind_of_order_is_decided_in_this_method": false, "net_moment_μB_per_formula_unit": 7.4, "formation_energy_with_spin_orbit_eV_per_atom": -0.649, "band_gap_with_spin_orbit_eV": 0.0, "states_at_fermi_level_with_spin_orbit_per_eV_per_atom": 0.58, "dimensions_of_bonding": 3, "is_polar": true, "nearest_neighbours_Å": {"Mg–Pd": 2.71, "Mg–Ir": 2.85, "Gd–Ir": 3.02, "La–Ir": 3.04}, "neighbours": {"La": "4 Ir (2 at 3.04 and 2 at 3.07 Å), 1 Pd at 3.22 Å, 6 Mg (2 at 3.26, 2 at 3.46 and 2 at 3.47 Å), 2 La at 3.86 Å and 2 Gd at 3.88 and 3.92 Å", "Gd": "4 Ir at 3.02 Å, 1 Pd at 3.08 Å, 6 Mg (2 at 3.24 and 4 at 3.38 Å) and 4 La (2 at 3.88 and 2 at 3.92 Å)", "Mg1": "2 Pd at 2.78 Å, 2 Ir at 2.85 Å, 2 Mg at 3.16 Å, 2 Gd at 3.24 Å and 4 La at 3.46 Å", "Mg2": "2 Pd at 2.71 Å, 2 Ir at 2.88 and 3.02 Å, 2 Mg at 3.07 and 3.16 Å, 4 La (2 at 3.26 and 2 at 3.47 Å) and 2 Gd at 3.38 Å", "Ir": "3 Mg (1 at 2.85, 1 at 2.88 and 1 at 3.02 Å), 2 Gd at 3.02 Å and 4 La (2 at 3.04 and 2 at 3.07 Å)", "Pd": "6 Mg (4 at 2.71 and 2 at 2.78 Å), 1 Gd at 3.08 Å and 2 La at 3.22 Å"}, "lowest_mixture_of_other_formulas": [{"formula": "La3Mg3Ir2Pd", "space_group": "P-62m", "share_of_atoms": 0.667, "formation_energy_eV_per_atom": -0.666, "structure_is_from": "OQMD"}, {"formula": "Gd3Mg3Ir2Pd", "space_group": "P-62m", "share_of_atoms": 0.333, "formation_energy_eV_per_atom": -0.671, "structure_is_from": "OQMD"}], "energy_above_that_mixture_meV_per_atom": 3}, "notes_on_the_results": {"notes": ["The formation energy is relative to double hcp La, ferromagnetic hcp Gd, hcp Mg, fcc Ir and fcc Pd (ferromagnetic in r²SCAN, unlike the real metal; the moments lower that metal by about 10 meV per Pd atom).", "The magnetic order is undecided, since the lowest states are too close to rank with confidence."]}, "run_times": {"relaxation_and_ground_state": ["The learned potential PET-OMat, first guess at the structure, which DFT may not use (9 atoms): 9 s on 4 vCPUs (AMD EPYC).", "Our DFT code, r²SCAN single point, 5 runs (9 atoms, spin-polarised): from 14 s (54 k-points) to 27 s (270 k-points, light settings) on 4 vCPUs (AMD EPYC), summing to 1.9 min.", "Our DFT code, r²SCAN single point, 8 runs (spin-polarised): from 14 s (18 atoms, 128 k-points, light settings) to 70 s (18 atoms, 240 k-points) on 16 vCPUs, summing to 4.5 min.", "Our DFT code, r²SCAN relaxation (9 atoms, 180 k-points, spin-polarised, 5 steps): 28 s on 16 vCPUs (Intel Xeon).", "Our DFT code, r²SCAN single point with band energies (9 atoms, 480 k-points, bands at 197 k-points, spin-polarised): 26 s on 16 vCPUs (AMD EPYC).", "Our DFT code, r²SCAN single point with density of states (9 atoms, 96 k-points, 768-point k-mesh for the density of states, spin-polarised): 27 s on 16 vCPUs (Intel Xeon).", "Our DFT code, r²SCAN+SOC single point with density of states (9 atoms, 96 k-points, 768-point k-mesh for the density of states): 4.0 min on 16 vCPUs (Intel Xeon).", "Together these used 2.8 vCPU-hours."]}}